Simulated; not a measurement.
{"formula": "Mg3ZnO4", "space_group": "Cm", "property": "point defect", "of": {"defect": "interstitial Zn"}, "method": {"name": "HSE06 supercell at one k-point, with the atoms held where r²SCAN left them after a search in PBEsol, and corrected for its size", "program": "VASP 6.6.1, with our DFT code for the band gap and the permittivities, and pydefect 0.10.1 for the correction", "known_error": "This sort of defect wasn't checked systematically, but donors' levels deeper than 0.1 eV were 0.3 eV from measured ones on average, and anion vacancies' 0.5 eV."}, "notes": ["Charges from +2 to 0 were calculated, in a supercell of 72 atoms whose images lie 9.8 Å apart. There, at one mean-value k-point, away from Γ, VASP relaxed five defect structures with PBEsol, and then, with r²SCAN, the best at each charge that the defect held. A relaxation stops, often at its first step in the second functional, once it is predicted to gain under 4 meV more in the first or 8 meV in the second, and that gain is counted. One that runs out of steps may have up to 50 meV left. The size correction (after Kumagai and Oba) uses a static permittivity of 5.9 to 7.2 by axis.", "Each charge's spin was chosen in PBEsol, at a k-point that splits degenerate levels, so a higher one may be the true one. Only its likeliest places were calculated, so a lower one may have been missed. Only the nearest neighbours are listed, so longer bonds may be left out.", "The remaining notes are on the crystal's structure and ground state.", "The gap in r²SCAN is typically 20 to 30% too narrow, by our tests."], "caution": "Some of these results are doubtful; see the notes after them.", "structure": {"cell": {"a": 11.656, "b": 3.274, "c": 5.655, "beta": 119}, "sites": [["Mg", "2a", 0, 0, 0], ["Mg", "2a", 0.2488, 0, 0.915], ["Mg", "2a", 0.498, 0, 0.5028], ["Zn", "2a", 0.7461, 0, 0.4172], ["O", "2a", 0.0554, 0, 0.723], ["O", "2a", 0.3032, 0, 0.3046], ["O", "2a", 0.5503, 0, 0.2197], ["O", "2a", 0.8053, 0, 0.8086]], "relaxed_in": "r²SCAN", "starting_structure": "an ordered model of a disordered alloy, made by putting other elements into a structure from the Materials Project or the Crystallography Open Database and relaxing it with the learned potential PET-OMat"}, "values": {"host_band_gap_eV": 4.32, "stable_charges": [2, 1, 0], "further_charges_may_be_stable": true, "transition_levels": [{"charges": "+2/+1", "above_valence_band_eV": null, "below_conduction_band_eV": null}, {"charges": "+1/0", "above_valence_band_eV": null, "below_conduction_band_eV": null}]}, "ground_state": {"method": "r²SCAN", "program": "our DFT code", "energy_above_hull_meV_per_atom": 82, "magnetic_order": "none"}, "notes_on_the_results": {"notes": ["VASP then ran HSE06 on three of the defect's structures and on the perfect cell, with the atoms held. Those are the states that were stable in r²SCAN or might become so, and the hybrid hasn't tested any other charge. The valence-band top is the perfect cell's highest level, moved by r²SCAN's step from its k-point to the true top, and the gap of 4.3 eV is HSE06's by our DFT code.", "A carrier is widely spread in the hybrid. In so small a cell its exchange with itself and the size correction then make its level too deep, so that isn't settled.", "As the Fermi level rises through the gap, the defect's charge goes from +2 to +1, then 0. (+2/+1) isn't settled, and came out 3.72 eV above the valence-band top and 0.60 eV below the conduction-band bottom. (+1/0) isn't settled, and came out 4.19 eV above the valence-band top and 0.13 eV below the conduction-band bottom. No negative state was found to be stable in the gap.", "Counting from the valence-band top, the study from r²SCAN's energies, in the same gap, has (+2/+1) at 3.87 eV; (+1/0) at 4.32 eV.", "At a charge of +2, it has 6 O at 2.02 to 2.32 Å, 1 Zn at 2.37 Å and 2 Mg at 2.42 Å. At a charge of +1, with one unpaired electron, it has 6 O at 2.03 to 2.36 Å, 1 Zn at 2.36 Å and 2 Mg at 2.43 Å. At a charge of 0, it has 5 O at 2.01 to 2.33 Å, 1 Zn at 2.35 Å and 1 Mg at 2.45 Å.", "At a charge of +1 and 0 a carrier has a wide orbital, which in so small a cell gains up to 0.15 eV too much by exchange with itself, so it may be bound that much less.", "No run was made at a negative charge, since the search stops where PBEsol shows no level of the defect's own for more electrons, so such a state isn't ruled out. Not every starting structure settled in the search for a distortion that traps an electron at a charge of +2, so a lower state at a charge of +1 may have been missed.", "HSE06 often makes so wide a gap too narrow, by a few tenths of an eV or, in the widest, by over 2 eV, so levels may lie further from one edge or both than is given, and one just inside the true gap may be missed.", "The remaining notes are on the crystal's structure and ground state.", "Another structure of this formula, one from the Materials Project in space group Pm-3m, lies 60 meV per atom below the crystal."]}, "run_times": {"this_property": ["Our DFT code, r²SCAN single point (8 atoms, 96 k-points): 5 s on 4 vCPUs (AMD EPYC).", "Our DFT code, HSE06 single point (8 atoms, 48 k-points): 14 s on 16 vCPUs (AMD EPYC).", "Our DFT code, r²SCAN single point with band energies (8 atoms, 225 k-points, bands at 4 k-points): 7 s on 4 vCPUs (AMD EPYC).", "Our DFT code, r²SCAN DFPT Γ-point phonons, permittivity and Born charges with their ground state (8 atoms, 96 k-points, further k-points of its own for the field's response): 18 s on 16 vCPUs (Intel Xeon).", "pydefect, finite-size charge corrections, 11 runs: 2 to 3 s each on 4 vCPUs, summing to 25 s.", "Its runs, timed or not, include those on the perfect crystal, and the semilocal search for the defect's structures."]}}